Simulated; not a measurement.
{"formula": "Hf2TiO6", "space_group": "P4_2/mnm", "property": "vacancy", "of": {"defect": "Hf vacancy", "charge": 0}, "method": {"name": "r²SCAN supercell, relaxed in a fixed cell", "program": "dft", "known_error": "In 25 pure metals the vacancy's energy was 0.3 eV from the measured one on average and up to 1.1 eV off, and five vacancies other than O's in compounds with a gap were 0.2 to 1.1 eV too low; no alloy or metallic compound was checked, and of magnetic compounds only two oxides, whose O vacancies were 0.3 and 0.9 eV too high."}, "notes": ["Those differ slightly, which adds to the error of any difference between the runs, and can by itself fail a check.", "It is in a supercell of 90 atoms that repeats every 10.5 Å.", "In the compound the chemical potential of Hf is at most its element's, and wherever it is lower, the vacancy costs less by as much.", "Only the neutral defect was calculated, though in a crystal with a gap a charged one may cost less.", "The values leave out spin–orbit coupling.", "The remaining notes are on the crystal's structure and ground state.", "In a wide-gap oxide of Ti, V, Nb, Ta, Mo or W, the gap in r²SCAN is typically 0 to 15% below the measured edge of absorption, by our tests."], "caution": "Some of these results are doubtful; see the notes after them.", "structure": {"cell": {"a": 4.756, "c": 9.4}, "sites": [["Hf", "4e", 0, 0, 0.3329], ["Ti", "2a", 0, 0, 0], ["O", "4f", 0.2956, 0.2956, 0], ["O", "8j", 0.3089, 0.3089, 0.3411]], "relaxed_in": "r²SCAN", "starting_structure": "a calculated one from the Alexandria database"}, "values": {"formation_energy_with_its_atom_put_in_its_element_eV": 15.51, "the_same_with_no_atom_moved_eV": 18.95, "element_as": "hcp Hf (space group P6_3/mmc)", "change_of_net_moment_muB": 2.0}, "ground_state": {"method": "r²SCAN", "program": "dft", "energy_above_hull_meV_per_atom": 50, "magnetic_order": "none"}, "notes_on_the_results": {"notes": ["Relaxing moves the nearest atoms: 6 O by between 0.90 Å inwards and 0.23 Å outwards. That counts only the distance from the site, and the whole move is up to 1.39 Å. The distances that shorten by 0.4 Å or more, to under 3.6 Å, are 1 O–O from 2.98 to 1.21 Å, 1 O–Ti from 3.82 to 3.10 Å, 1 Hf–O from 4.28 to 3.35 Å, 1 O–Ti from 4.23 to 3.48 Å, 1 O–O from 2.90 to 2.49 Å, 1 O–O from 3.46 to 2.86 Å and 2 more, which may include new bonds.", "The crystal's gap in r²SCAN is 3.07 eV, and the vacancy leaves 2.0 empty states in it, about 1.0 eV above the valence band.", "Many real oxides, nitrides and halides trap a hole on one or two anions beside a cation's vacancy, and a functional without exact exchange tends to spread it. So such a vacancy's empty levels may lie much deeper in the gap, and nothing here shows that it is a shallow acceptor.", "A learned potential (PET-OMat) gave DFT its first guess. It also pushed the atoms around this vacancy to look for other minima, and the lowest that it reached in that way led DFT to a higher form. Nine further starting structures for DFT had a new bond or two between the vacancy's anions, or one anion moved into the empty site. Those gave no clearly lower form. The lowest form with a new pair of O that had no moment was also relaxed with spin started on those atoms. That gave the lowest form. Such a search can miss a still lower form. Also relaxed: the same site from a starting structure with bonded anions, 0.21 eV higher (its largest move is O's 1.90 Å and its shortest new contact is O–O at 1.44 Å); the same site from a starting structure with bonded anions, 0.47 eV higher (its largest move is O's 1.69 Å, its shortest new contact is O–O at 1.40 Å and its highest filled level lies about 0.5 eV above the valence band); the same site from a pushed guess, 0.69 eV higher (its largest move is O's 1.48 Å and its shortest new contact is O–O at 1.26 Å); the same site from the undistorted crystal, 1.14 eV higher; the same site from a starting structure with bonded anions, 1.79 eV higher; the same site from a starting structure with bonded anions, 2.31 eV higher. Part of that comparison is only on the relaxation's coarser k-points."]}, "run_times": {"this_property": ["The learned potential PET-OMat, relaxations of a supercell with a vacancy (89 atoms, 1 defect position): 1.8 min on 16 vCPUs (AMD EPYC).", "r²SCAN relaxation in a fixed cell, 7 runs (89 atoms, 8 k-points): from 83 s (11 steps) to 6.9 min (16 steps) on 16 vCPUs, summing to 21 min.", "r²SCAN relaxation in a fixed cell, 3 runs (89 atoms, 8 k-points): from 8 s (12 steps) to 10 s (14 steps) on one H100 GPU, summing to 26 s.", "r²SCAN single point, 7 runs (89 atoms): from 39 s to 2.4 min (both of those: 8 k-points, spin-polarised) on 16 vCPUs, summing to 9.7 min.", "r²SCAN single point, 10 runs (89 atoms, 8 k-points, spin-polarised): 89 s to 8.4 min each on 4 vCPUs, summing to 41 min.", "r²SCAN single point, 4 runs (89 atoms, 8 k-points, spin-polarised): 5 s each on one H100 GPU, summing to 20 s.", "r²SCAN single point, 8 runs: from 15 s (18 atoms, 90 k-points) to 24 min (89 atoms, 8 k-points, spin-polarised) on 4 vCPUs, summing to 72 min.", "r²SCAN single point (89 atoms, 18 k-points, spin-polarised): 5.3 min on 16 vCPUs (Intel Xeon).", "r²SCAN relaxation in a fixed cell, 4 runs (8 k-points): from 75 s (89 atoms, 8 steps) to 8.2 min (89 atoms, spin-polarised, 13 steps) on 16 vCPUs, summing to 16 min.", "r²SCAN relaxation in a fixed cell (89 atoms, 8 k-points, spin-polarised, 15 steps): 16 s on one H100 GPU.", "r²SCAN single point (89 atoms, 8 k-points, spin-polarised): 3.1 min on 16 vCPUs (Intel Xeon).", "Together these used 23 vCPU-hours and 61 s of an H100.", "Its runs, timed or not, include those on the perfect crystal, but not any shared ones behind its element's energy."]}}